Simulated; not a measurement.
{"formula": "NiInIO6", "space_group": "P4_2nm", "property": "magnetic ground state among collinear orders", "method": {"name": "r²SCAN", "program": "dft", "known_error": "On insulators without a U in our tests, it told rightly whether a magnet has a net moment or is an antiferromagnet in 124 of 135, missed measured ordered moments by 0.4 μB on average, and gave an order to 9 of 22 that really have none. Its competing phases and elements may have used any of our builds. Put on one zero, their energies agreed within 0.13 meV per atom in nine of ten, but about one magnetic run in fifty ended in another state."}, "notes": ["The moments are spins alone, and a site's is that within a sphere whose radius is about 0.4 of its atom's shortest bond.", "A label such as O1 counts that element's sites, in the structure's order.", "The values with spin–orbit coupling rest on a further run, with no atom moved and the spins started along c. All the others leave it out."], "caution": "Some of these results are doubtful; see the notes after them.", "values": {"magnetic_order": "antiferromagnetic", "kind_of_order_is_decided_in_this_method": true, "net_moment_μB_per_formula_unit": 0.0, "site_moments_μB": {"Ni": [1.65, -1.65], "O1": [0.04, -0.04], "O3": [0.03, -0.03]}, "with_spin_orbit": {"sizes_of_spin_moments_μB": {"Ni": 1.65}}, "without_it_on_the_same_k_points": {"sizes_of_spin_moments_μB": {"Ni": 1.65}}, "list_of_orders": [{"order": "the ground state's order (spins opposed in half of the Ni–Ni pairs at 4.72 Å and half at 5.72 Å)", "energy_meV_per_magnetic_atom": -10.5}, {"order": "parallel spins", "energy_meV_per_magnetic_atom": 0}, {"order": "spins opposed in all of the Ni–Ni pairs at 4.72 Å and half at 5.72 Å", "energy_meV_per_magnetic_atom": 0.8}, {"order": "spins opposed in none of the Ni–Ni pairs at 4.72 Å and half at 5.72 Å", "energy_meV_per_magnetic_atom": 2.0}]}, "structure": {"cell": {"a": 4.716, "c": 9.305}, "sites": [["Ni", "2a", 0, 0, 0], ["In", "2a", 0, 0, 0.3293], ["I", "2a", 0, 0, 0.6655], ["O", "4c", 0.1821, 0.1821, 0.8217], ["O", "4c", 0.1924, 0.1924, 0.5162], ["O", "4c", 0.2162, 0.2162, 0.161]], "relaxed_in": "r²SCAN", "starting_structure": "a calculated one from the Alexandria database"}, "ground_state": {"method": "r²SCAN", "program": "dft", "energy_above_hull_meV_per_atom": 2}, "notes_on_the_results": {"notes": ["By their coarse meshes of k-points, the list's energies can be several meV off.", "Spins are opposed in half of the Ni–Ni pairs at 4.72 Å and in half at 5.72 Å. The spins form (100) layers 2.4 Å apart, two up and two down.", "This is the lowest state found from eight collinear starts. The list's distances and energies, per Ni, are from rougher runs with fewer k-points, on the structure relaxed from parallel spins. With the full k-points, and relaxed only where that promised a gain, this state lies 10.5 meV per Ni below parallel spins. Relaxing this order promised next to no gain, so its structure is the one to which the parallel start relaxed. The list leaves out further states, from +4.1 up.", "Without a U, the gap in r²SCAN of a compound with moments on an open d shell can be several times too narrow."]}}